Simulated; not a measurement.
{"formula": "La2Ni2In", "space_group": "Cmmm", "property": "Bader charges", "method": {"name": "r²SCAN, with Bader's analysis of the density", "program": "our DFT code", "known_error": "In our tests on over 100 crystals, our DFT code's and VASP's mean charges of an element differed by 0.01 e in the median, and by about 0.3 e at most, in perchlorates, where our DFT code's match a calculation with all the electrons."}, "notes": ["A Bader charge is not an oxidation state: in a salt it's usually smaller, and in an alloy it also counts how the atoms share the space.", "Our own script averages the atoms' charges, and gives any maximum of the density on a bond between two like atoms of a non-metal or metalloid to those atoms.", "Electrons between the atoms, as in an electride, count as an atom's unless the density has a maximum there."], "structure": {"cell": {"a": 4.008, "b": 14.773, "c": 3.905}, "sites": [["La", "4i", 0, 0.1378, 0], ["Ni", "4j", 0, 0.2999, 0.5], ["In", "2c", 0.5, 0, 0.5]], "relaxed_in": "r²SCAN", "starting_structure": "a calculated one from the Alexandria database"}, "values": {"mean_charges_e": {"La": 1.29, "Ni": -0.88, "In": -0.81}, "mean_basin_volumes_Å3": {"La": 23.1, "Ni": 18.7, "In": 32.1}}, "ground_state": {"method": "r²SCAN", "program": "our DFT code", "energy_above_hull_meV_per_atom": 0, "magnetic_order": "none"}, "run_times": {"this_property": ["Our DFT code, r²SCAN single point with Bader charges (5 atoms, 792 k-points): 27 s on 4 vCPUs (AMD EPYC)."]}}